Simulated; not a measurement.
{"formula": "ZnPdF4", "space_group": "I-4", "property": "band gap", "method": {"name": "HSE06, without phonons or spin–orbit coupling, but for the values that name the coupling", "program": "dft", "known_error": "We have no test on such crystals, and in our tests on nine compounds of Pd, Pt or Ir without moments, none an oxide, fluoride or chloride, HSE06 missed the measured gap by 0.3 eV on average, either way."}, "notes": ["If this gap lies between the filled and the empty d levels of Pd, excitations within that shell can absorb light far below it.", "HSE06's band edges were sought on its k-mesh, at points where the ground state's bands lie at or near their edges, and where its own levels pointed to a narrower gap. So a place that symmetry doesn't fix is usually taken from those bands, and is only rough.", "Coordinates of k are in the reciprocal axes of the conventional cell."], "caution": "The crystal's structure or ground state is in some doubt; see the notes after the results.", "values": {"band_gap_eV": 2.59, "gap_type": "indirect", "valence_top_at": "zone-boundary point k = (0.5, 0.5, 0.5)", "conduction_bottom_at": "zone-boundary point k = (1, 0, 0)", "least_direct_gap_eV": 3.05, "least_direct_gap_at": "near k = (0, 0, 0.52)", "band_gap_with_spin_orbit_eV": 2.58}, "structure": {"cell": {"a": 6.971, "c": 3.291}, "sites": [["Zn", "2a", 0, 0, 0], ["Pd", "2c", 0, 0.5, 0.25], ["F", "8g", 0.0757, 0.2269, 0.2836]], "relaxed_in": "r²SCAN", "starting_structure": "a calculated one from the Alexandria database"}, "ground_state": {"method": "r²SCAN", "program": "dft", "energy_above_hull_meV_per_atom": 126, "band_gap_eV": 0.77, "magnetic_order": "none"}, "notes_on_the_results": {"notes": ["The gap with spin–orbit coupling is HSE06's, less the 0.01 eV that the coupling takes from the gap in r²SCAN on this structure.", "The remaining notes are on the crystal's structure and ground state.", "The crystal's relaxation moved far from the starting structure."]}, "run_times": {"this_property": ["HSE06 single point with band energies (6 atoms, 192 k-points, bands at 1 k-point): 12 s on 16 vCPUs (AMD EPYC).", "r²SCAN+SOC single point with band energies (6 atoms, 180 k-points, with a search for the band edges over many further k-points): 11 s on 16 vCPUs (AMD EPYC).", "Together these used 6.1 vCPU-minutes.", "Of these, the runs added for a study of the band edges with spin–orbit coupling (methods run: r²SCAN+SOC) used 2.9 vCPU-minutes.", "A calculation may also rest on runs that weren't added for it."]}}